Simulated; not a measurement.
{"formula": "TiS2", "space_group": "P6_3mc", "property": "dielectric response", "method": {"name": "r²SCAN perturbation theory for the field, and r²SCAN+rVV10 finite displacements for the vibrations, at 0 K", "program": "dft", "known_error": "In our tests against measurements, in r²SCAN, electronic permittivities over 5, in transition metals' compounds, were typically 16% too high (12 crystals), and static ones over 40 were from 6 to 130% too high, the largest worst (8, mostly measured at room temperature)."}, "notes": ["The indices and the reflectance, at normal incidence, hold well below the gap and above the vibrations, and the polarisability is by Clausius and Mossotti's relation. A single permittivity is a mean over directions, and the single index and the reflectance follow from the mean electronic permittivity. The principal indices are listed lowest first, and the birefringence is their spread.", "Tensors have x along a and y in the plane of a and b, and a Born tensor is that of the atom at its site's listed position, with a row for each direction of the field. An element's sites are numbered in the structure's order.", "The listed frequencies are harmonic, at Γ and transverse, with each degenerate set given once. Stability away from Γ wasn't calculated.", "The static permittivity is for a cell that keeps its shape, so it leaves out any part from a piezoelectric strain."], "caution": "Some of these results are doubtful; see the notes after them.", "structure": {"cell": {"a": 3.411, "c": 11.697}, "sites": [["Ti", "2b", "1/3", "2/3", 0], ["S", "2a", 0, 0, 0.1205], ["S", "2b", "1/3", "2/3", 0.3801]], "relaxed_in": "r²SCAN+rVV10", "starting_structure": "a calculated one from the Open Quantum Materials Database"}, "values": {"static_permittivity": 110, "electronic_permittivity": 15.4, "ionic_permittivity": 94.7, "refractive_index": 3.92, "principal_refractive_indices": [2.522, 4.458, 4.458], "birefringence": 1.936, "reflectance_below_the_gap": 0.352, "electronic_polarisability_Å3_per_formula_unit": 11.6, "static_permittivity_tensor": [[162, 0, 0], [0, 162, 0], [0, 0, 7.0]], "electronic_permittivity_tensor": [[19.9, 0, 0], [0, 19.9, 0], [0, 0, 6.36]], "born_charges_e": [{"site": "Ti", "mean": 5.93, "tensor": [[8.04, 0, 0], [0, 8.04, 0], [0, 0, 1.73]]}, {"site": "S1", "mean": -2.99, "tensor": [[-4.02, 0, 0], [0, -4.02, 0], [0, 0, -0.93]]}, {"site": "S2", "mean": -2.94, "tensor": [[-4.02, 0, 0], [0, -4.02, 0], [0, 0, -0.8]]}], "infrared_active_frequencies_cm-1": [118, 249, 342, 379], "permittivity_that_each_adds": [94.5, 0.01, 0.0, 0.21], "other_optical_frequencies_cm-1": [28, 66, 119, 247, 334, 400], "highest_polar_longitudinal_frequency_cm-1": 397}, "measured": ["Measured on TiS2 (P-3m1): electronic permittivity 13.7 (in the basal plane, infrared reflectivity).", "Measured on TiS2 (P-3m1): refractive index 3.79 (at 589 nm, only one index listed).", "Measured on TiS2 (P-3m1): static permittivity 80.1 (in the basal plane, lattice plus electronic part, without free carriers, infrared reflectivity)."], "ground_state": {"method": "r²SCAN+rVV10", "program": "dft", "energy_above_hull_meV_per_atom": 6, "magnetic_order": "none"}, "notes_on_the_results": {"notes": ["The least direct gap is only 0.59 eV in r²SCAN+rVV10, whose gaps are usually too narrow, so the electronic permittivity and the figures that grow with it may be too large. In our tests r²SCAN's ε∞ was 7% above measurement in GaAs, but 29% in Cu₂O, whose band edge has d states.", "Of the 94.7 that the ions add to the mean permittivity, 94.5 comes from the vibration at 118 cm⁻¹ (kinetic energy 57% Ti and 43% S). The polar vibrations' mean frequency, weighted by what each adds and taken over inverse squares, is 118 cm⁻¹.", "The lowest optical vibration's kinetic energy is 52% S and 48% Ti, and the highest one's 56% Ti and 44% S.", "With so narrow a gap the electronic permittivity can be far off.", "The remaining notes are on the crystal's structure and ground state.", "The crystal lies 6 meV per atom above another structure of this formula, one from the Materials Project in space group P-3m1.", "In r²SCAN+rVV10, a gap as narrow as this crystal's is often half the real one, or less."]}, "run_times": {"this_property": ["r²SCAN+rVV10 finite-difference Γ-point phonons with their ground state (6 atoms, 484 k-points): 38 s on 16 vCPUs (Intel Xeon).", "r²SCAN DFPT permittivity and Born charges with their ground state (6 atoms, 484 k-points, 1,296-point k-mesh for the density and further k-points of its own for the field's response): 38 s on 16 vCPUs (Intel Xeon).", "Together these used 20 vCPU-minutes."]}}